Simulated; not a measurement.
{"formula": "Y2GeO4(CO3)", "space_group": "P-1", "property": "band gap", "method": {"name": "HSE06, without phonons or spin–orbit coupling, but for the values that name the coupling", "program": "dft"}, "structure": {"cell": {"a": 6.566, "b": 6.703, "c": 6.729, "alpha": 96.78, "beta": 116, "gamma": 92.9}, "sites": [["Y", "2i", 0.2474, 0.3273, 0.3186], ["Y", "2i", 0.2508, 0.0862, 0.8001], ["Ge", "2i", 0.2368, 0.8376, 0.2547], ["C", "2i", 0.3041, 0.5878, 0.7693], ["O", "2i", 0.039, 0.2477, 0.9514], ["O", "2i", 0.1578, 0.712, 0.7543], ["O", "2i", 0.163, 0.0242, 0.4166], ["O", "2i", 0.234, 0.402, 0.669], ["O", "2i", 0.3744, 0.6569, 0.4118], ["O", "2i", 0.3974, 0.9769, 0.1586], ["O", "2i", 0.4821, 0.354, 0.1228]], "relaxed_in": "r²SCAN", "starting_structure": "a guess, made by putting other elements into another crystal's structure, and relaxing or resizing it with learned potentials"}, "values": {"band_gap_eV": 6.24, "gap_type": "direct", "valence_top_at": "Γ", "conduction_bottom_at": "Γ", "least_direct_gap_eV": 6.24, "band_gap_with_spin_orbit_eV": 6.24}, "ground_state": {"method": "r²SCAN", "program": "dft", "energy_above_hull_meV_per_atom": 0, "band_gap_eV": 5.02, "magnetic_order": "none"}, "notes_on_the_results": {"notes": ["Spin–orbit coupling doesn't change the gap in r²SCAN on this structure, and so is taken not to change HSE06's."], "on_the_method": {"known_error": "In our tests on 19 crystals other than halides to which it gave over 6 eV, HSE06 missed the measured gap, mostly an edge of absorption, by 0.65 eV on average, and was usually too narrow."}}, "run_times": {"this_property": ["HSE06 single point with band energies (22 atoms, 3×3×3 k-mesh, bands at 8 k-points): 32 s on 16 vCPUs (AMD EPYC).", "r²SCAN+SOC single point with band energies (22 atoms, 48 k-points, with a search for the band edges over many further k-points): 19 s on 16 vCPUs (AMD EPYC).", "Together these used 14 vCPU-minutes.", "Of these, the runs added for a study of the band edges with spin–orbit coupling (methods run: r²SCAN+SOC) used 5.1 vCPU-minutes.", "A calculation may also rest on runs that weren't added for it."]}}